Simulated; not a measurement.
{"property": "binding of a point defect to a dislocation", "host": "Si", "host_structure": "diamond-cubic", "dislocation": "30° Shockley partial", "burgers_vector": "1/6⟨112⟩, 2.22 Å long", "line": "⟨110⟩", "glide_plane": "{111}", "form": "glide set, with its core atoms paired along the line", "defect": "interstitial K", "series": ["Interstitials at the 30° Shockley partial in Si, by defect", "Interstitial K at the dislocations of Si, by dislocation", "Interstitial K at the 30° Shockley partial in diamond-cubic elements, by host"], "definition": "The defect's energy in the perfect crystal less that at its best place found at the core, each over the same cell without it, so that a positive value means attraction. The defect is defined by the atoms added and removed, and may take any shape. The main value has the Fermi level at the middle of each method's own gap, and on each side the charge that HSE06 makes stable there, among those found. The cores' own bands keep their filling.", "cell": "A periodic cell of 576 atoms, 15.4 Å long along the line, has two straight dislocations of opposite sign, joined by a ribbon of intrinsic stacking fault. Each lies 18 Å from the nearest other, and the cell was strained to cancel its mean stress, except along the line. One dislocation takes the defect.", "method": "Plane-wave PAW DFT in our DFT code, at 0 K, with no vibrations or spin–orbit coupling. Every run has a cutoff of 330 eV (the middle of its fade, and below the program's default for many elements) and Gaussian smearing of 0.01 eV. r²SCAN relaxed the structures, at its own lattice. The values in HSE06 and a dielectric-dependent r²SCAN hybrid (8.5% exact exchange, which is 1/ε∞ in r²SCAN) are single points on those. Each supercell's energy follows our DFT code's search for lower electronic states, magnetic ones included. The reference is a perfect supercell of 576 atoms with the same length along the line. Forces are under 0.02 eV/Å, at the k-point (¼, ¼, ¼). Charged cells have Kumagai and Oba's correction, with r²SCAN's static permittivity (a mean of 11.7), and the two cells are aligned by the potential at the atoms farthest from the cores. A charge counts only where our own test finds its carriers bound to the defect, and not spread through the cell or along a core. A carrier that only a hybrid's own relaxation would trap is missed.", "search": "At the core the learned potential PET-MAD made 96 relaxations, from unlike hollows and other places and from random leaps. At each charge of the main search another learned potential relaxed 76 starts. In 16 more in all, the interstitial had changed places with a near atom. DFT relaxed 3 structures: the lowest of those, and at other charges its own lowest. The perfect crystal was searched likewise, with 13 in DFT.", "known_errors": "This kind of calculation missed its small check against measurements. In Si, r²SCAN binds neutral O 44% and neutral B 90% more strongly than measured, and neutral Au 53% more weakly, though measurements average over sites. A weaker check of sites, mostly against images of nitride alloys, passed with 9 of 10: in eight cases in GaN, AlN and diamond (four from one experiment) r²SCAN puts the solute on the observed side of the core, as its size alone would, and in GaN it picks the dislocation that gathers more Al, but not the one that gathers more Mg. Binding energies in other hosts, and the charge levels, are unchecked. In 15 repeats, a cell with 1.8 times the atoms changed r²SCAN's binding by 0.025 eV (3%) on average, and by up to 0.08 eV (20%) for a charged dopant in GaAs. In 5, a longer line changed it by 0.016 eV (1%) on average. In 29 random cases, two searches from different seeds, one twice as wide and neither with exchanges of atoms, gave main values within 0.05 eV in 25. For a vacancy and an interstitial in SiC they differed by 0.6 and 0.7 eV (19 and 66%). In 6 cases the energy at some charge differed by over 0.1 eV, so the other charges and the levels are less sure. On 67 bindings in 14 semiconductors, r²SCAN in VASP differed by 0.024 eV (2%) on average, and at most by 0.18 eV (43%), for Cu in InP. That leaves out five in which VASP ended in another spin state, and those in which it gave no value. In 58 tests of r²SCAN, PBEsol and RPBE on small cells, these settings gave forces within 0.5% of those at 600 eV with the default cores.", "charge": {"at_the_core": 1, "in_the_perfect_crystal": 1}, "binding_energy_eV": {"r²SCAN": 3.84, "HSE06": 3.73, "dielectric-dependent r²SCAN hybrid": 3.86}, "agreement": "All find attraction. They span 0.13 eV, or 3% of their mean size.", "by_charge": {"+3": {"r²SCAN at the core": "not calculated", "r²SCAN in the perfect crystal": "leaves holes in a band"}, "+2": {"r²SCAN at the core": "not calculated", "r²SCAN in the perfect crystal": "7 Si at 2.70–3.36 Å, 1.0 μB, and metastable, as freeing carriers to a band gains 0.78 eV"}, "+1": {"r²SCAN at the core": "11 Si at 2.79–3.27 Å, 0.0 μB", "r²SCAN in the perfect crystal": "10 Si at 2.59–2.85 Å, 0.0 μB", "binding_eV": {"r²SCAN": 3.84, "HSE06": 3.73}}, "0": {"r²SCAN at the core": "leaves electrons in a band", "r²SCAN in the perfect crystal": "8 Si at 2.70–3.19 Å, 1.0 μB"}, "−1": {"r²SCAN at the core": "not calculated", "r²SCAN in the perfect crystal": "8 Si at 2.78–3.14 Å, 0.0 μB"}, "−3": {"r²SCAN at the core": "not calculated", "r²SCAN in the perfect crystal": "leaves electrons in a band"}}, "charge_levels": {"about": "Transitions between the charges that count, in eV above the perfect crystal's valence edge, so with no shallow, hydrogen-like ones. HSE06 has only the charges that r²SCAN makes stable in or near its gap, at the core or in the crystal. The core's are given only within the window in which the clean core stays neutral, as judged by the clean array's bands and by opening a bond to trap two carriers.", "r²SCAN": {"crystal's_gap": 0.77, "in_the_perfect_crystal": {"+1/−1": 0.56}, "window": [0.14, 0.73], "at_the_core": "none found", "binding_eV_with_the_Fermi_level_at_the_window's_ends": [3.84, 3.51]}, "HSE06": {"crystal's_gap": 1.15, "in_the_perfect_crystal": {"+1/−1": 0.87}, "window": [0.16, 1.11], "at_the_core": "none found", "binding_eV_with_the_Fermi_level_at_the_window's_ends": [3.73, 3.25]}}, "structures_in_r²SCAN": {"about": "Of the main states. Atoms are given in Å from the guest, with z along the line, and at the core y normal to {111}. The crystal's nearest neighbours are 2.36 Å apart. An interstitial's clean site is the six nearest atoms of the clean cell. A Löwdin charge depends on its basis, and suits only a comparison of the two places.", "clean_core": {"period_ang": 7.7, "in_7.70_ang_of_line": {"rings_of_3_4_5_or_7_atoms": {"5": 3}, "atoms_without_their_four_usual_neighbours": {}}, "shortest_and_longest_bonds_ang": {"Si–Si": [2.31, 2.46]}, "least_and_greatest_bond_angle_deg": [90, 126]}, "at_the_core": {"ang_from_the_core's_middle": 0.2, "side": "level with its middle", "clean_site's_Voronoi_volume_percent_over_the_crystal's": 3.2, "electron's_potential_energy_at_the_clean_site_over_the_far_atoms'_eV": -0.02, "nearest_atoms": "11 Si at 2.79–3.27 Å", "host_atoms_that_moved_over_0.3_bonds": 0, "Lowdin_charge_e": 0.83, "moment_added_to_the_cell_muB": 0.0, "charge_correction_eV": 0.07, "atoms": ["K 0.00 0.00 0.00", "Si 2.10 -0.05 1.84", "Si -2.10 -0.03 -1.83", "Si -0.03 0.95 -2.78", "Si 0.05 0.95 2.79", "Si 2.06 -0.04 -2.32", "Si -2.06 -0.01 2.33", "Si 3.08 0.76 -0.25", "Si -3.09 0.75 0.26", "Si 1.74 -2.40 1.25", "Si -1.81 -2.37 -1.25", "Si -0.58 -3.11 0.81", "Si 0.01 3.18 -1.98", "Si 0.02 3.19 2.04", "Si 1.72 -2.39 -2.66", "Si -1.78 -2.35 2.67", "Si -1.05 3.85 0.05"]}, "in_the_perfect_crystal": {"nearest_atoms": "10 Si at 2.59–2.85 Å", "host_atoms_that_moved_over_0.3_bonds": 0, "Lowdin_charge_e": 0.85, "moment_added_to_the_cell_muB": 0.0, "charge_correction_eV": 0.07, "atoms": ["K 0.00 0.00 0.00", "Si 1.23 -0.87 2.11", "Si 1.23 -0.87 -2.11", "Si -2.44 -0.87 0.00", "Si 0.00 2.59 0.00", "Si -2.32 1.64 0.00", "Si 1.17 1.64 -2.00", "Si 1.17 1.64 2.00", "Si -1.16 -1.65 -2.00", "Si -1.16 -1.65 2.00", "Si 2.32 -1.64 0.00"]}}, "run_times": ["r²SCAN relaxation of the host alone in the dipole's cell, with a search for lower electronic states, in our DFT code (576 atoms): 293 s on 32 vCPUs (AMD EPYC).", "a search of a defect's sites and shapes, with the learned potential PET-MAD, 2 runs (576 atoms): 290 to 296 s each on 16 vCPUs (AMD EPYC).", "r²SCAN relaxation of the defect in the dipole's cell, with a search for lower electronic states, in our DFT code, 3 runs (577 atoms): 25 to 68 s each on one H100.", "relaxations with a learned potential, and not DFT, 13 runs (577 atoms): 6 to 19 s each on one shared H100.", "HSE06 single point of the defect in the dipole's cell, with a search for lower electronic states, in our DFT code (577 atoms): 46 s on one H100.", "HSE06 single point of the host alone in the dipole's cell, with a search for lower electronic states, in our DFT code (576 atoms): 46 s on one H100.", "r²SCAN relaxation of carriers that the clean core traps, in the dipole's cell, with a search for lower electronic states, in our DFT code, 2 runs (576 atoms): 335 to 360 s each on 32 vCPUs (AMD EPYC).", "dielectric-dependent r²SCAN hybrid single point of the defect in the dipole's cell, with a search for lower electronic states, in our DFT code (577 atoms): 61 s on one H100.", "dielectric-dependent r²SCAN hybrid single point of the host alone in the dipole's cell, with a search for lower electronic states, in our DFT code (576 atoms): 57 s on one H200.", "r²SCAN relaxation of the host alone in the perfect supercell, with a search for lower electronic states, in our DFT code (576 atoms): 321 s on 32 vCPUs (AMD EPYC).", "r²SCAN relaxation of the defect in the perfect supercell, with a search for lower electronic states, in our DFT code, 13 runs (577 atoms): 25 to 126 s each on one H100.", "HSE06 single point of the defect in the perfect supercell, with a search for lower electronic states, in our DFT code, 2 runs (577 atoms): 47 to 53 s each on one H100.", "HSE06 single point of the host alone in the perfect supercell, with a search for lower electronic states, in our DFT code (576 atoms): 47 s on one H100.", "dielectric-dependent r²SCAN hybrid single point of the defect in the perfect supercell, with a search for lower electronic states, in our DFT code (577 atoms): 60 s on one H100.", "dielectric-dependent r²SCAN hybrid single point of the host alone in the perfect supercell, with a search for lower electronic states, in our DFT code (576 atoms): 56 s on one H200."]}